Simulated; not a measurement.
{"material": "PtBi on ZnO(000-1)", "family": "contacts to zinc oxide and gallium oxide", "design": {"semiconductor": "ZnO", "face": "(000-1)", "contact": "PtBi"}, "name": "PtBi on ZnO(000-1)", "semiconductor": "ZnO", "semiconductor_face": "(000-1)", "contact": "PtBi", "contact_structure": "relaxed from COD 9008911", "contact_space_group": "P6_3/mmc", "spin": "none, so any magnetic order is left out", "terminating_element": null, "segregated_element": null, "method": "Periodic cells of alternating semiconductor and contact, each with two interfaces and its own orientation of the contact, which takes the strain. The learned potential PET-MAD chose each cell's endings and arrangement. Our DFT code then relaxed all but the semiconductor's middle in r²SCAN (PAW, 480 eV). A barrier joins r²SCAN's Fermi level to the bulk's HSE06 band edges through the electrostatic potential in that middle, with spin–orbit coupling in the valence edge. It is the named face's, and the interface energy is the mean of that face's and the opposite one's. The interface energy is against the bulk semiconductor and the strained contact, whose strain energy is the learned potential's, at the chemical potentials given, which are in the middle of any range that is left free, and against the pure element for any added atoms. That with no reservoir has each cell at the potentials that favour it least, of those that the two crystals allow. A relaxation has settled once its forces are under 0.12 eV/Å and the next step promises under 0.03 eV, or once they are under 0.35 eV/Å and two steps have gained under 0.03 eV.", "check_against_measurements": {"summary": "This method failed its comparison with measurements on such contacts. Against published electron barriers of 28 contacts on ZnO and β-Ga₂O₃, it was 0.57 eV off (root mean square), and 0.28 eV too low on average. The difference between two contacts was 0.75 eV off, which is worse than the 0.25 eV of predicting none, as it makes barriers vary with the metal far more than measured ones do. Compounds and interface energies are unchecked. That comparison came before the search was made to favour stoichiometric faces, and a rerun of most of its cases was still worse than predicting none. The calculated gaps of ZnO and β-Ga₂O₃ are only 2.50 and 4.19 eV, against a measured 3.35 (as quoted in Allen's thesis, University of Canterbury, 2008) and 4.88 (as quoted by Mock et al., Physical Review B 96, 245205, 2017), so hole barriers are probably too low. So these values are this method's, and aren't known to be a real contact's.", "properties": {}}, "notes": ["on this polar face the barrier is rough, as the potential's slope in the semiconductor's middle is followed in a straight line to the face", "every interface is clean and at 0 K; the search lets the outer 3 to 4 Å of each crystal mix, which for a reactive metal can take up most or all of the contact, as that may be only 11 Å thick", "the search is short and can miss the lowest arrangement, and the barriers have no image lowering or band bending", "the k-mesh is shifted to leave out the zone's centre, so states at a band's very edge aren't sampled; a negative barrier means that the Fermi level lies in the band, and its size is rough", "VASP supplied the band edges' small steps from the k-mesh to the true extrema, and the spin–orbit shift", "in choosing the cells, any more or less O than a stoichiometric face has was priced at whichever end of the semiconductor's range of chemical potentials favours it least", "the search could add or remove outer atoms, so the element that meets the contact needn't be the one that usually ends this face"], "electron_barrier_eV": 0.81, "hole_barrier_eV": 1.69, "hse06_band_gap_eV": 2.5, "interface_energy_J_per_m2": 1.17, "interface_energy_with_no_reservoir_J_per_m2": 1.32, "values_are": "means over the cells", "cells_without_a_result": 0, "barrier_standard_error_eV": 0.19, "barrier_standard_error_is": "from the 0.27 eV by which such a contact's cells usually scatter", "chemical_potentials_against_the_elements_eV": {"Zn": -1.64, "O": -1.64, "Pt": -0.28, "Bi": -0.28}, "cells": [{"contact_face": "(0001)", "contact_strains_percent": [-2.1, -2.1], "area_angstrom2": 63.6, "formula": "Bi24O63Pt20Zn63", "electron_barrier_eV": 0.75, "hole_barrier_eV": 1.75, "interface_energy_J_per_m2": 1.1, "rough_electron_barrier_at_the_opposite_face_eV": -0.46, "k_mesh": [4, 4, 1], "largest_force_eV_per_angstrom": 0.079, "relaxation_settled": true, "thickest_mixed_layer_angstrom": 0.0, "contact_atoms": 44, "contact_atoms_over_3.6_angstrom_from_the_semiconductors": 35, "structure_from_the_learned_potential": {"lattice_angstrom": [[6.478, 5.61, 0.0], [-8.097, 2.805, 0.0], [-0.139, 2.623, 40.294]], "species": ["Bi", "Bi", "Bi", "Bi", "Pt", "Pt", "Pt", "Pt", "Bi", "Bi", "Bi", "Bi", "Zn", "Zn", "Zn", "Zn", "O", "Zn", "O", "O", "O", "Zn", "Zn", "O", "O", "O", "Zn", "Zn", "Zn", "Zn", "Zn", "Zn", "Zn", "O", "O", "O", "O", "O", "O", "O", "Zn", "Zn", "Zn", "Zn", "Zn", "Zn", "Zn", "O", "O", "O", "O", "O", "O", "O", "Zn", "Zn", "Zn", "Zn", "Zn", "Zn", "Zn", "O", "O", "O", "O", "O", "O", "O", "Zn", "Zn", "Zn", "Zn", "Zn", "Zn", "Zn", "O", "O", "O", "O", "O", "O", "O", "Zn", "Zn", "Zn", "Zn", "Zn", "Zn", "Zn", "O", "O", "O", "O", "O", "O", "O", "Zn", "Zn", "Zn", "Zn", "Zn", "Zn", "Zn", "O", "O", "O", "O", "O", "O", "O", "Zn", "Zn", "Zn", "Zn", "Zn", "Zn", "Zn", "O", "O", "O", "O", "O", "O", "O", "Zn", "Zn", "Zn", "Zn", "Zn", "Zn", "Zn", "O", "O", "O", "O", "O", "O", "O", "Bi", "Bi", "Bi", "Bi", "Pt", "Pt", "Pt", "Pt", "Bi", "Bi", "Bi", "Bi", "Pt", "Pt", "Pt", "Pt", "Bi", "Bi", "Bi", "Bi", "Pt", "Pt", "Pt", "Pt", "Bi", "Bi", "Bi", "Bi", "Pt", "Pt", "Pt", "Pt"], "cartesian_positions_angstrom": [[3.407, 3.948, -16.136], [-0.725, 5.248, -15.938], [0.093, 1.22, -15.929], [-3.794, 2.522, -15.94], [1.728, 5.775, -14.743], [-5.49, 4.414, -14.771], [-2.263, 7.247, -14.675], [-1.511, 2.95, -13.834], [1.14, 3.451, -13.318], [-3.211, 5.037, -13.331], [4.044, 6.04, -13.288], [0.236, 7.715, -13.346], [-3.28, 5.578, -10.68], [3.297, 5.617, -10.684], [1.611, 2.872, -10.677], [-4.886, 2.774, -10.752], [3.249, 3.763, -10.052], [-0.009, 5.62, -10.472], [1.65, 6.521, -10.094], [-6.447, 3.8, -10.096], [-1.654, 6.563, -10.114], [-1.619, 2.834, -11.14], [-1.591, 8.451, -10.539], [-3.238, 3.663, -10.182], [-0.084, 3.74, -10.129], [-1.568, 1.029, -10.136], [3.24, 3.748, -8.05], [1.644, 6.55, -8.062], [-3.226, 3.712, -8.176], [-6.456, 3.764, -8.07], [-1.643, 6.549, -8.056], [-0.036, 3.721, -8.116], [-1.613, 0.984, -8.129], [-8.095, 2.822, -7.541], [0.0, 5.613, -7.55], [-1.634, 2.819, -7.486], [-4.849, 2.812, -7.522], [1.601, 2.828, -7.512], [-3.243, 5.577, -7.53], [3.271, 5.627, -7.512], [-4.854, 2.809, -5.515], [-3.24, 5.599, -5.518], [-1.625, 2.811, -5.5], [0.0, 5.611, -5.526], [-0.001, 0.006, -5.522], [1.613, 2.813, -5.504], [3.249, 5.615, -5.505], [-6.478, 3.743, -4.929], [3.242, 3.741, -4.927], [-3.244, 3.741, -4.913], [-1.62, 6.548, -4.937], [-1.611, 0.94, -4.919], [-0.003, 3.75, -4.92], [1.619, 6.545, -4.931], [-6.478, 3.74, -2.929], [3.239, 3.74, -2.929], [-3.239, 3.74, -2.929], [-1.619, 6.545, -2.929], [-1.619, 0.935, -2.929], [0.0, 3.74, -2.929], [1.619, 6.545, -2.929], [-4.858, 2.805, -2.296], [-3.239, 5.61, -2.296], [-1.619, 2.805, -2.296], [0.0, 5.61, -2.296], [0.0, 0.0, -2.296], [1.619, 2.805, -2.296], [3.239, 5.61, -2.296], [-4.858, 2.805, -0.316], [-3.239, 5.61, -0.316], [-1.619, 2.805, -0.316], [0.0, 5.61, -0.316], [0.0, 0.0, -0.316], [1.619, 2.805, -0.316], [3.239, 5.61, -0.316], [-6.478, 3.74, 0.316], [3.239, 3.74, 0.316], [-3.239, 3.74, 0.316], [-1.619, 6.545, 0.316], [-1.619, 0.935, 0.316], [0.0, 3.74, 0.316], [1.619, 6.545, 0.316], [-6.478, 3.74, 2.296], [3.239, 3.74, 2.296], [-3.239, 3.74, 2.296], [-1.619, 6.545, 2.296], [-1.619, 0.935, 2.296], [0.0, 3.74, 2.296], [1.619, 6.545, 2.296], [-4.858, 2.805, 2.929], [-3.239, 5.61, 2.929], [-1.619, 2.805, 2.929], [0.0, 5.61, 2.929], [0.0, 0.0, 2.929], [1.619, 2.805, 2.929], [3.239, 5.61, 2.929], [-4.86, 2.8, 4.901], [-3.237, 5.604, 4.91], [-1.617, 2.81, 4.906], [0.006, 5.597, 4.906], [-0.001, -0.001, 4.91], [1.608, 2.798, 4.906], [3.235, 5.604, 4.91], [-6.473, 3.736, 5.538], [3.232, 3.729, 5.517], [-3.243, 3.731, 5.537], [-1.61, 6.54, 5.518], [-1.624, 0.941, 5.519], [-0.001, 3.736, 5.565], [1.616, 6.546, 5.539], [3.222, 3.697, 7.491], [1.612, 6.549, 7.515], [-6.463, 3.732, 7.514], [-0.001, 3.732, 7.553], [-3.248, 3.717, 7.512], [-1.582, 6.542, 7.492], [-1.644, 0.957, 7.494], [-0.015, 0.013, 8.072], [-3.217, 5.605, 8.064], [3.229, 5.579, 8.076], [-1.63, 2.812, 8.182], [0.017, 5.604, 8.181], [-4.859, 2.797, 8.196], [1.612, 2.782, 8.184], [6.351, 5.67, 10.025], [-3.114, 5.666, 10.016], [3.234, 5.452, 10.029], [0.049, 5.671, 10.172], [-1.701, 2.805, 10.173], [1.65, 2.718, 10.174], [-4.856, 2.793, 10.189], [-1.558, 6.633, 10.684], [-1.741, 0.932, 10.694], [-3.273, 3.831, 10.812], [3.293, 3.618, 10.697], [-6.549, 3.648, 10.82], [0.0, 3.732, 10.769], [1.725, 6.516, 10.818], [-7.214, 2.443, 12.832], [-3.331, 0.95, 12.828], [-3.988, 5.061, 12.823], [0.014, 3.752, 13.025], [-1.646, 5.595, 14.227], [-0.757, 1.397, 14.233], [2.439, 4.265, 14.236], [-4.85, 2.822, 14.275], [4.872, 4.688, 15.609], [-2.428, 3.251, 15.707], [0.811, 6.114, 15.71], [1.664, 1.887, 15.714], [-1.63, 5.617, 17.094], [2.455, 4.245, 17.121], [-4.84, 2.814, 17.167], [-0.786, 1.391, 17.12], [0.012, 3.749, 18.522], [-4.036, 5.169, 18.537], [-3.209, 0.946, 18.554], [-7.279, 2.339, 18.536], [-1.606, 5.619, 19.945], [2.433, 4.22, 19.963], [-4.842, 2.827, 19.978], [-0.785, 1.411, 19.976], [0.791, 6.089, 21.39], [4.89, 4.661, 21.395], [-2.391, 3.31, 21.391], [1.628, 1.882, 21.42], [-1.603, 5.622, 22.879], [2.419, 4.19, 22.747], [-4.866, 2.849, 22.76], [-0.75, 1.415, 22.79]]}, "structure_relaxed_in_r2scan": {"lattice_angstrom": [[6.478, 5.61, 0.0], [-8.097, 2.805, 0.0], [-0.103, 2.638, 40.287]], "species": ["Bi", "Bi", "Bi", "Bi", "Pt", "Pt", "Pt", "Pt", "Bi", "Bi", "Bi", "Bi", "Zn", "Zn", "Zn", "Zn", "O", "Zn", "O", "O", "O", "Zn", "Zn", "O", "O", "O", "Zn", "Zn", "Zn", "Zn", "Zn", "Zn", "Zn", "O", "O", "O", "O", "O", "O", "O", "Zn", "Zn", "Zn", "Zn", "Zn", "Zn", "Zn", "O", "O", "O", "O", "O", "O", "O", "Zn", "Zn", "Zn", "Zn", "Zn", "Zn", "Zn", "O", "O", "O", "O", "O", "O", "O", "Zn", "Zn", "Zn", "Zn", "Zn", "Zn", "Zn", "O", "O", "O", "O", "O", "O", "O", "Zn", "Zn", "Zn", "Zn", "Zn", "Zn", "Zn", "O", "O", "O", "O", "O", "O", "O", "Zn", "Zn", "Zn", "Zn", "Zn", "Zn", "Zn", "O", "O", "O", "O", "O", "O", "O", "Zn", "Zn", "Zn", "Zn", "Zn", "Zn", "Zn", "O", "O", "O", "O", "O", "O", "O", "Zn", "Zn", "Zn", "Zn", "Zn", "Zn", "Zn", "O", "O", "O", "O", "O", "O", "O", "Bi", "Bi", "Bi", "Bi", "Pt", "Pt", "Pt", "Pt", "Bi", "Bi", "Bi", "Bi", "Pt", "Pt", "Pt", "Pt", "Bi", "Bi", "Bi", "Bi", "Pt", "Pt", "Pt", "Pt", "Bi", "Bi", "Bi", "Bi", "Pt", "Pt", "Pt", "Pt"], "cartesian_positions_angstrom": [[3.399, 3.922, -16.133], [-0.71, 5.264, -16.0], [0.109, 1.181, -15.986], [-3.785, 2.506, -15.921], [1.709, 5.74, -14.726], [-5.519, 4.383, -14.731], [-2.312, 7.212, -14.698], [-1.534, 2.915, -13.967], [1.072, 3.43, -13.324], [-3.218, 4.992, -13.34], [4.042, 6.024, -13.3], [0.132, 7.663, -13.327], [-3.274, 5.588, -10.686], [3.317, 5.615, -10.685], [1.617, 2.888, -10.691], [-4.886, 2.788, -10.707], [3.252, 3.764, -10.045], [0.0, 5.649, -10.577], [1.663, 6.525, -10.105], [-6.449, 3.81, -10.106], [-1.65, 6.564, -10.113], [-1.61, 2.828, -11.114], [-1.571, 8.438, -10.658], [-3.218, 3.659, -10.188], [-0.092, 3.768, -10.151], [-1.536, 1.032, -10.156], [3.244, 3.752, -8.059], [1.646, 6.549, -8.088], [-3.216, 3.714, -8.187], [-6.464, 3.769, -8.096], [-1.634, 6.556, -8.088], [-0.036, 3.737, -8.151], [-1.594, 0.984, -8.162], [-8.091, 2.822, -7.525], [0.005, 5.618, -7.537], [-1.624, 2.818, -7.49], [-4.847, 2.818, -7.525], [1.596, 2.835, -7.509], [-3.235, 5.579, -7.522], [3.28, 5.637, -7.511], [-4.853, 2.812, -5.529], [-3.236, 5.6, -5.526], [-1.62, 2.812, -5.513], [0.002, 5.613, -5.534], [0.001, 0.007, -5.527], [1.612, 2.816, -5.516], [3.253, 5.621, -5.517], [-6.474, 3.746, -4.919], [3.244, 3.744, -4.922], [-3.241, 3.74, -4.906], [-1.618, 6.548, -4.923], [-1.609, 0.942, -4.907], [-0.002, 3.752, -4.909], [1.622, 6.548, -4.922], [-6.478, 3.74, -2.929], [3.239, 3.74, -2.929], [-3.239, 3.74, -2.929], [-1.619, 6.545, -2.929], [-1.619, 0.935, -2.929], [0.0, 3.74, -2.929], [1.619, 6.545, -2.929], [-4.858, 2.805, -2.296], [-3.239, 5.61, -2.296], [-1.619, 2.805, -2.296], [0.0, 5.61, -2.296], [0.0, 0.0, -2.296], [1.619, 2.805, -2.296], [3.239, 5.61, -2.296], [-4.858, 2.805, -0.316], [-3.239, 5.61, -0.316], [-1.619, 2.805, -0.316], [0.0, 5.61, -0.316], [0.0, 0.0, -0.316], [1.619, 2.805, -0.316], [3.239, 5.61, -0.316], [-6.478, 3.74, 0.316], [3.239, 3.74, 0.316], [-3.239, 3.74, 0.316], [-1.619, 6.545, 0.316], [-1.619, 0.935, 0.316], [0.0, 3.74, 0.316], [1.619, 6.545, 0.316], [-6.478, 3.74, 2.296], [3.239, 3.74, 2.296], [-3.239, 3.74, 2.296], [-1.619, 6.545, 2.296], [-1.619, 0.935, 2.296], [0.0, 3.74, 2.296], [1.619, 6.545, 2.296], [-4.858, 2.805, 2.929], [-3.239, 5.61, 2.929], [-1.619, 2.805, 2.929], [0.0, 5.61, 2.929], [0.0, 0.0, 2.929], [1.619, 2.805, 2.929], [3.239, 5.61, 2.929], [-4.859, 2.802, 4.905], [-3.234, 5.605, 4.915], [-1.616, 2.812, 4.908], [0.008, 5.599, 4.91], [-0.0, 0.002, 4.914], [1.608, 2.8, 4.908], [3.235, 5.605, 4.914], [-6.472, 3.738, 5.535], [3.232, 3.729, 5.514], [-3.241, 3.731, 5.532], [-1.608, 6.542, 5.515], [-1.624, 0.942, 5.516], [-0.0, 3.736, 5.56], [1.617, 6.546, 5.535], [3.222, 3.696, 7.491], [1.615, 6.553, 7.515], [-6.462, 3.732, 7.515], [0.0, 3.733, 7.55], [-3.247, 3.718, 7.512], [-1.577, 6.547, 7.493], [-1.647, 0.962, 7.494], [-0.019, 0.018, 8.062], [-3.213, 5.606, 8.05], [3.23, 5.577, 8.066], [-1.628, 2.815, 8.18], [0.02, 5.603, 8.171], [-4.858, 2.8, 8.187], [1.61, 2.782, 8.178], [6.347, 5.679, 10.017], [-3.104, 5.662, 10.001], [3.222, 5.454, 10.022], [0.059, 5.681, 10.165], [-1.704, 2.815, 10.174], [1.656, 2.713, 10.169], [-4.854, 2.796, 10.19], [-1.551, 6.639, 10.654], [-1.752, 0.939, 10.685], [-3.277, 3.838, 10.8], [3.302, 3.613, 10.676], [-6.552, 3.644, 10.801], [0.008, 3.736, 10.767], [1.731, 6.521, 10.796], [-7.209, 2.416, 12.836], [-3.248, 0.964, 12.848], [-4.004, 5.105, 12.83], [0.026, 3.762, 13.014], [-1.649, 5.597, 14.226], [-0.757, 1.403, 14.236], [2.439, 4.262, 14.236], [-4.851, 2.823, 14.252], [4.841, 4.686, 15.658], [-2.467, 3.26, 15.735], [0.788, 6.116, 15.721], [1.629, 1.866, 15.724], [-1.631, 5.629, 17.101], [2.425, 4.227, 17.131], [-4.86, 2.813, 17.183], [-0.81, 1.396, 17.132], [0.02, 3.756, 18.528], [-4.022, 5.17, 18.519], [-3.207, 0.946, 18.539], [-7.271, 2.343, 18.536], [-1.613, 5.618, 19.944], [2.438, 4.219, 19.965], [-4.855, 2.822, 19.974], [-0.801, 1.417, 19.962], [0.778, 6.075, 21.386], [4.872, 4.664, 21.38], [-2.427, 3.302, 21.373], [1.612, 1.881, 21.387], [-1.582, 5.62, 22.875], [2.476, 4.162, 22.771], [-4.847, 2.87, 22.769], [-0.726, 1.431, 22.779]]}}, {"contact_face": "(10-10)", "contact_strains_percent": [1.1, -1.4], "area_angstrom2": 72.7, "formula": "Bi24O72Pt19Zn72", "electron_barrier_eV": 0.88, "hole_barrier_eV": 1.62, "interface_energy_J_per_m2": 1.24, "rough_electron_barrier_at_the_opposite_face_eV": -0.52, "k_mesh": [6, 2, 1], "largest_force_eV_per_angstrom": 0.028, "relaxation_settled": true, "thickest_mixed_layer_angstrom": 0.0, "contact_atoms": 43, "contact_atoms_over_3.6_angstrom_from_the_semiconductors": 30, "structure_from_the_learned_potential": {"lattice_angstrom": [[4.858, 2.805, 0.0], [-6.478, 11.219, 0.0], [4.59, -3.555, 38.143]], "species": ["Pt", "Pt", "Pt", "Pt", "Pt", "Pt", "Bi", "Bi", "Bi", "Pt", "Bi", "Bi", "Bi", "Zn", "O", "Zn", "Zn", "Zn", "Zn", "O", "O", "Zn", "O", "O", "Zn", "O", "Zn", "O", "O", "Zn", "Zn", "O", "O", "Zn", "Zn", "Zn", "Zn", "O", "Zn", "O", "O", "O", "O", "O", "Zn", "Zn", "Zn", "Zn", "Zn", "Zn", "Zn", "Zn", "Zn", "O", "O", "O", "O", "O", "O", "O", "O", "Zn", "Zn", "Zn", "Zn", "Zn", "Zn", "Zn", "Zn", "O", "O", "O", "O", "O", "O", "O", "O", "Zn", "Zn", "Zn", "Zn", "Zn", "Zn", "Zn", "Zn", "O", "O", "O", "O", "O", "O", "O", "O", "Zn", "Zn", "Zn", "Zn", "Zn", "Zn", "Zn", "Zn", "O", "O", "O", "O", "O", "O", "O", "O", "Zn", "Zn", "Zn", "Zn", "Zn", "Zn", "Zn", "Zn", "O", "O", "O", "O", "O", "O", "O", "O", "Zn", "Zn", "Zn", "Zn", "Zn", "Zn", "Zn", "Zn", "O", "O", "O", "O", "O", "O", "O", "O", "Zn", "Zn", "Zn", "Zn", "Zn", "Zn", "Zn", "O", "Zn", "O", "O", "O", "O", "O", "O", "O", "Bi", "Bi", "Bi", "Bi", "Bi", "Bi", "Pt", "Pt", "Pt", "Pt", "Pt", "Pt", "Bi", "Bi", "Bi", "Bi", "Bi", "Bi", "Pt", "Pt", "Pt", "Pt", "Pt", "Pt", "Bi", "Bi", "Bi", "Bi", "Bi", "Bi"], "cartesian_positions_angstrom": [[-2.435, 9.825, -15.583], [-4.831, 8.429, -15.516], [-2.668, 4.698, -15.495], [-0.472, 0.93, -15.522], [1.919, 2.282, -15.45], [-0.292, 6.092, -15.423], [-4.614, 10.956, -14.104], [-2.534, 7.341, -14.11], [-0.624, 3.363, -14.004], [1.608, 4.679, -12.824], [-1.291, 10.471, -13.139], [0.742, 7.266, -13.124], [3.42, 2.639, -13.147], [3.105, 5.541, -10.858], [-0.151, 3.665, -10.112], [-1.573, 8.424, -10.804], [-3.215, 11.27, -10.819], [1.656, 8.4, -10.53], [4.857, 2.856, -10.534], [-1.554, 6.551, -10.21], [1.651, 1.005, -10.22], [0.072, 5.5, -10.8], [-3.202, 9.382, -10.188], [1.59, 6.549, -10.001], [1.55, 2.938, -10.806], [3.22, 3.723, -10.007], [-4.833, 8.44, -10.652], [0.021, 9.369, -10.096], [-1.602, 12.176, -10.104], [1.618, 6.527, -8.035], [3.218, 3.756, -8.04], [-0.017, 5.592, -7.508], [1.591, 2.809, -7.51], [-1.584, 6.549, -8.147], [-3.222, 9.368, -8.139], [0.006, 9.358, -8.072], [1.636, 0.973, -8.154], [-4.838, 8.434, -7.539], [-1.616, 12.166, -8.077], [0.027, 0.02, -7.537], [-3.215, 5.633, -7.535], [-3.243, 11.231, -7.547], [-1.619, 8.417, -7.547], [-1.63, 2.804, -7.444], [-0.043, 3.721, -8.122], [0.007, 11.227, -5.522], [-3.241, 11.223, -5.53], [1.625, 8.424, -5.523], [-1.621, 8.416, -5.529], [3.237, 5.611, -5.468], [-0.008, 5.607, -5.512], [0.008, 0.005, -5.526], [1.612, 2.803, -5.514], [-1.618, 12.156, -4.934], [1.624, 0.933, -4.922], [-0.002, 9.356, -4.933], [-3.234, 9.357, -4.928], [1.608, 6.558, -4.918], [-1.621, 6.556, -4.921], [3.242, 3.729, -4.919], [0.004, 3.745, -4.907], [-1.619, 12.154, -2.929], [1.619, 0.935, -2.929], [0.0, 9.35, -2.929], [-3.239, 9.35, -2.929], [1.619, 6.545, -2.929], [-1.619, 6.545, -2.929], [3.239, 3.74, -2.929], [0.0, 3.74, -2.929], [0.0, 11.219, -2.296], [-3.239, 11.219, -2.296], [1.619, 8.415, -2.296], [-1.619, 8.415, -2.296], [3.239, 5.61, -2.296], [0.0, 5.61, -2.296], [0.0, 0.0, -2.296], [1.619, 2.805, -2.296], [0.0, 11.219, -0.316], [-3.239, 11.219, -0.316], [1.619, 8.415, -0.316], [-1.619, 8.415, -0.316], [3.239, 5.61, -0.316], [0.0, 5.61, -0.316], [0.0, 0.0, -0.316], [1.619, 2.805, -0.316], [-1.619, 12.154, 0.316], [1.619, 0.935, 0.316], [0.0, 9.35, 0.316], [-3.239, 9.35, 0.316], [1.619, 6.545, 0.316], [-1.619, 6.545, 0.316], [3.239, 3.74, 0.316], [0.0, 3.74, 0.316], [-1.619, 12.154, 2.296], [1.619, 0.935, 2.296], [0.0, 9.35, 2.296], [-3.239, 9.35, 2.296], [1.619, 6.545, 2.296], [-1.619, 6.545, 2.296], [3.239, 3.74, 2.296], [0.0, 3.74, 2.296], [0.0, 11.219, 2.929], [-3.239, 11.219, 2.929], [1.619, 8.415, 2.929], [-1.619, 8.415, 2.929], [3.239, 5.61, 2.929], [0.0, 5.61, 2.929], [0.0, 0.0, 2.929], [1.619, 2.805, 2.929], [-0.004, 11.21, 4.908], [-3.227, 11.221, 4.91], [1.605, 8.403, 4.9], [-1.617, 8.406, 4.91], [3.229, 5.606, 4.908], [-0.004, 5.613, 4.91], [-0.002, -0.004, 4.91], [1.628, 2.81, 4.91], [-1.609, 12.153, 5.545], [1.624, 0.935, 5.505], [-0.001, 9.342, 5.553], [-3.238, 9.342, 5.512], [1.613, 6.545, 5.554], [-1.638, 6.532, 5.53], [3.245, 3.745, 5.545], [-0.005, 3.741, 5.51], [-4.852, 12.152, 7.48], [-0.009, 3.738, 7.48], [1.609, 6.547, 7.538], [0.003, 9.332, 7.535], [-1.693, 6.498, 7.499], [-3.238, 9.339, 7.483], [-1.587, 12.162, 7.537], [3.269, 3.752, 7.539], [-6.448, 11.228, 8.143], [1.616, 2.812, 8.066], [-1.62, 2.831, 8.156], [-3.229, 11.209, 8.074], [0.031, 11.199, 8.159], [-0.035, 5.615, 8.093], [-1.626, 8.378, 8.096], [1.582, 8.39, 8.26], [-6.421, 11.239, 10.166], [1.62, 2.818, 10.026], [-1.55, 2.817, 10.147], [-4.795, 8.461, 10.147], [-3.221, 11.22, 10.036], [-0.152, 5.63, 10.038], [-1.667, 8.263, 10.038], [3.247, 3.74, 10.646], [1.531, 8.354, 10.287], [-1.598, 12.142, 10.662], [-4.789, 12.194, 10.734], [-3.15, 9.361, 10.748], [0.048, 3.799, 10.747], [1.551, 6.428, 10.82], [-1.705, 6.491, 10.809], [-0.13, 9.342, 10.838], [2.965, 1.78, 12.77], [1.345, 4.911, 12.59], [-1.548, 9.95, 12.575], [-2.508, 6.038, 13.541], [-4.79, 9.852, 13.776], [-0.344, 2.156, 13.782], [-2.378, 8.534, 14.852], [0.086, 9.985, 14.954], [-0.29, 4.901, 14.86], [2.198, 6.316, 14.956], [-2.165, 13.706, 15.256], [-4.62, 12.288, 15.285], [2.002, 3.724, 16.315], [-0.1, 7.432, 16.142], [-2.262, 11.09, 16.331], [-1.466, 4.17, 17.526], [-3.6, 7.896, 17.533], [-5.787, 11.616, 17.741], [-1.3, 6.745, 18.767], [-3.484, 10.415, 18.925], [0.817, 3.014, 18.867], [1.109, 8.152, 18.804], [-1.052, 11.826, 18.889], [3.245, 4.407, 18.875], [0.951, 5.58, 20.095], [-1.164, 9.287, 20.131], [-3.348, 13.024, 20.163], [-2.519, 6.042, 21.325], [-4.756, 9.726, 21.459], [-0.378, 2.294, 21.381]]}, "structure_relaxed_in_r2scan": {"lattice_angstrom": [[4.858, 2.805, 0.0], [-6.478, 11.219, 0.0], [4.581, -3.583, 38.058]], "species": ["Pt", "Pt", "Pt", "Pt", "Pt", "Pt", "Bi", "Bi", "Bi", "Pt", "Bi", "Bi", "Bi", "Zn", "O", "Zn", "Zn", "Zn", "Zn", "O", "O", "Zn", "O", "O", "Zn", "O", "Zn", "O", "O", "Zn", "Zn", "O", "O", "Zn", "Zn", "Zn", "Zn", "O", "Zn", "O", "O", "O", "O", "O", "Zn", "Zn", "Zn", "Zn", "Zn", "Zn", "Zn", "Zn", "Zn", "O", "O", "O", "O", "O", "O", "O", "O", "Zn", "Zn", "Zn", "Zn", "Zn", "Zn", "Zn", "Zn", "O", "O", "O", "O", "O", "O", "O", "O", "Zn", "Zn", "Zn", "Zn", "Zn", "Zn", "Zn", "Zn", "O", "O", "O", "O", "O", "O", "O", "O", "Zn", "Zn", "Zn", "Zn", "Zn", "Zn", "Zn", "Zn", "O", "O", "O", "O", "O", "O", "O", "O", "Zn", "Zn", "Zn", "Zn", "Zn", "Zn", "Zn", "Zn", "O", "O", "O", "O", "O", "O", "O", "O", "Zn", "Zn", "Zn", "Zn", "Zn", "Zn", "Zn", "Zn", "O", "O", "O", "O", "O", "O", "O", "O", "Zn", "Zn", "Zn", "Zn", "Zn", "Zn", "Zn", "O", "Zn", "O", "O", "O", "O", "O", "O", "O", "Bi", "Bi", "Bi", "Bi", "Bi", "Bi", "Pt", "Pt", "Pt", "Pt", "Pt", "Pt", "Bi", "Bi", "Bi", "Bi", "Bi", "Bi", "Pt", "Pt", "Pt", "Pt", "Pt", "Pt", "Bi", "Bi", "Bi", "Bi", "Bi", "Bi"], "cartesian_positions_angstrom": [[-2.441, 9.829, -15.55], [-4.803, 8.432, -15.507], [-2.654, 4.675, -15.489], [-0.505, 0.98, -15.503], [1.955, 2.171, -15.489], [-0.344, 6.164, -15.442], [-4.633, 10.94, -14.052], [-2.548, 7.338, -14.067], [-0.663, 3.368, -13.954], [1.642, 4.684, -12.784], [-1.313, 10.459, -13.136], [0.729, 7.242, -13.154], [3.392, 2.614, -13.187], [3.129, 5.546, -10.836], [-0.132, 3.668, -10.098], [-1.592, 8.414, -10.924], [-3.236, 11.246, -10.943], [1.642, 8.394, -10.542], [4.856, 2.833, -10.556], [-1.559, 6.543, -10.226], [1.645, 0.996, -10.228], [0.079, 5.504, -10.82], [-3.216, 9.366, -10.202], [1.6, 6.545, -9.996], [1.566, 2.932, -10.824], [3.235, 3.72, -10.005], [-4.846, 8.424, -10.656], [0.002, 9.347, -10.108], [-1.627, 12.157, -10.117], [1.622, 6.526, -8.045], [3.226, 3.751, -8.052], [-0.022, 5.595, -7.501], [1.596, 2.797, -7.503], [-1.584, 6.554, -8.192], [-3.221, 9.364, -8.192], [-0.004, 9.35, -8.109], [1.644, 0.965, -8.197], [-4.841, 8.429, -7.542], [-1.625, 12.154, -8.117], [0.036, 0.008, -7.535], [-3.215, 5.638, -7.533], [-3.246, 11.22, -7.538], [-1.626, 8.412, -7.537], [-1.626, 2.8, -7.433], [-0.037, 3.719, -8.129], [0.008, 11.227, -5.544], [-3.239, 11.219, -5.544], [1.626, 8.43, -5.539], [-1.622, 8.417, -5.542], [3.241, 5.61, -5.47], [-0.009, 5.611, -5.521], [0.016, -0.0, -5.542], [1.616, 2.798, -5.523], [-1.616, 12.152, -4.925], [1.626, 0.93, -4.91], [-0.002, 9.356, -4.925], [-3.235, 9.353, -4.919], [1.61, 6.56, -4.912], [-1.621, 6.556, -4.91], [3.247, 3.724, -4.911], [0.01, 3.746, -4.899], [-1.619, 12.154, -2.929], [1.619, 0.935, -2.929], [0.0, 9.35, -2.929], [-3.239, 9.35, -2.929], [1.619, 6.545, -2.929], [-1.619, 6.545, -2.929], [3.239, 3.74, -2.929], [0.0, 3.74, -2.929], [0.0, 11.219, -2.296], [-3.239, 11.219, -2.296], [1.619, 8.415, -2.296], [-1.619, 8.415, -2.296], [3.239, 5.61, -2.296], [0.0, 5.61, -2.296], [0.0, 0.0, -2.296], [1.619, 2.805, -2.296], [0.0, 11.219, -0.316], [-3.239, 11.219, -0.316], [1.619, 8.415, -0.316], [-1.619, 8.415, -0.316], [3.239, 5.61, -0.316], [0.0, 5.61, -0.316], [0.0, 0.0, -0.316], [1.619, 2.805, -0.316], [-1.619, 12.154, 0.316], [1.619, 0.935, 0.316], [0.0, 9.35, 0.316], [-3.239, 9.35, 0.316], [1.619, 6.545, 0.316], [-1.619, 6.545, 0.316], [3.239, 3.74, 0.316], [0.0, 3.74, 0.316], [-1.619, 12.154, 2.296], [1.619, 0.935, 2.296], [0.0, 9.35, 2.296], [-3.239, 9.35, 2.296], [1.619, 6.545, 2.296], [-1.619, 6.545, 2.296], [3.239, 3.74, 2.296], [0.0, 3.74, 2.296], [0.0, 11.219, 2.929], [-3.239, 11.219, 2.929], [1.619, 8.415, 2.929], [-1.619, 8.415, 2.929], [3.239, 5.61, 2.929], [0.0, 5.61, 2.929], [0.0, 0.0, 2.929], [1.619, 2.805, 2.929], [0.005, 11.213, 4.912], [-3.217, 11.222, 4.913], [1.611, 8.404, 4.906], [-1.611, 8.407, 4.916], [3.233, 5.608, 4.913], [-0.001, 5.619, 4.918], [0.006, -0.003, 4.914], [1.635, 2.815, 4.917], [-1.6, 12.153, 5.544], [1.633, 0.935, 5.494], [0.004, 9.344, 5.547], [-3.231, 9.345, 5.513], [1.619, 6.548, 5.552], [-1.636, 6.536, 5.532], [3.255, 3.746, 5.538], [-0.0, 3.744, 5.498], [-4.836, 12.152, 7.472], [-0.01, 3.744, 7.474], [1.614, 6.547, 7.547], [0.007, 9.333, 7.534], [-1.695, 6.501, 7.512], [-3.228, 9.346, 7.489], [-1.572, 12.162, 7.542], [3.29, 3.756, 7.538], [-6.428, 11.226, 8.135], [1.626, 2.817, 8.03], [-1.612, 2.829, 8.15], [-3.216, 11.215, 8.078], [0.044, 11.198, 8.161], [-0.033, 5.615, 8.081], [-1.621, 8.384, 8.098], [1.576, 8.39, 8.259], [-6.383, 11.238, 10.164], [1.629, 2.843, 9.983], [-1.556, 2.815, 10.155], [-4.765, 8.462, 10.147], [-3.198, 11.251, 10.047], [-0.14, 5.641, 10.035], [-1.658, 8.267, 10.045], [3.279, 3.723, 10.61], [1.53, 8.339, 10.298], [-1.561, 12.147, 10.663], [-4.766, 12.228, 10.726], [-3.13, 9.386, 10.752], [0.061, 3.795, 10.722], [1.567, 6.415, 10.78], [-1.71, 6.489, 10.771], [-0.14, 9.359, 10.874], [2.846, 1.981, 12.751], [1.269, 4.86, 12.626], [-1.557, 10.001, 12.572], [-2.518, 6.025, 13.596], [-4.774, 9.808, 13.776], [-0.443, 2.208, 13.846], [-2.369, 8.541, 14.856], [0.082, 9.971, 14.96], [-0.314, 4.916, 14.946], [2.138, 6.322, 15.033], [-2.161, 13.669, 15.176], [-4.635, 12.258, 15.199], [1.989, 3.682, 16.266], [-0.135, 7.446, 16.171], [-2.292, 11.084, 16.272], [-1.456, 4.173, 17.538], [-3.599, 7.905, 17.533], [-5.804, 11.601, 17.694], [-1.303, 6.744, 18.75], [-3.53, 10.421, 18.911], [0.84, 2.979, 18.818], [1.1, 8.166, 18.737], [-1.085, 11.79, 18.775], [3.24, 4.393, 18.774], [0.969, 5.579, 20.033], [-1.194, 9.276, 20.074], [-3.349, 13.009, 20.105], [-2.497, 6.016, 21.281], [-4.804, 9.677, 21.407], [-0.382, 2.3, 21.316]]}}], "notes_on_the_results": {"notes": ["the search could add or remove atoms at the chemical potentials given, as if from a reservoir, and the interface energy includes what that gained; had the two crystals been their only source, with pure elements left over, the same cells would give 1.32 J/m², or less if those elements reacted in turn"]}, "run_times": ["structure search with the learned potential PET-MAD, 2 runs (170 to 187 atoms): 556 to 635 s each on 16 vCPUs (AMD EPYC, Intel Xeon).", "r²SCAN relaxation in our DFT code, 2 runs (170 to 187 atoms): 321 to 339 s each on 16 vCPUs (AMD EPYC).", "r²SCAN single point in our DFT code (170 atoms): 956 s on 16 vCPUs (AMD EPYC).", "r²SCAN single point in our DFT code (187 atoms): 189 s on 16 vCPUs (AMD EPYC)."]}